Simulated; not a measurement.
{"formula": "KEu2Cd2Sb3", "space_group": "Pnma", "property": "band gap", "method": {"name": "HSE06, without phonons or spin–orbit coupling", "program": "dft", "known_error": "In our tests HSE06 and r²SCAN disagreed on which magnets are half-metals, as on Co₂MnSi and Co₂FeSi, and we have no test of one spin's gap against measurement."}, "notes": ["The run keeps the crystal's symmetry, so it could miss a gap that needs orbitals or charges to order.", "HSE06 exaggerates a metal's splitting of the spins, and can make a half-metal of one that really has no such gap, or no moments.", "The remaining notes are on the crystal's structure and ground state.", "r²SCAN can make the volume of a compound of divalent Eu 5% too small."], "caution": "The crystal's structure or ground state is in some doubt; see the notes after the results.", "structure": {"cell": {"a": 12.456, "b": 4.818, "c": 16.058}, "sites": [["K", "4c", 0.0905, 0.25, 0.0402], ["Eu", "4c", 0.1391, 0.25, 0.7761], ["Eu", "4c", 0.4005, 0.25, 0.9213], ["Cd", "4c", 0.1254, 0.25, 0.2767], ["Cd", "4c", 0.1984, 0.25, 0.5719], ["Sb", "4c", 0.2894, 0.25, 0.408], ["Sb", "4c", 0.3822, 0.25, 0.6867], ["Sb", "4c", 0.4192, 0.25, 0.1255]], "relaxed_in": "r²SCAN+rVV10", "starting_structure": "a calculated one from the Materials Project"}, "values": {"band_gap_eV": 0.0, "gap_of_one_spin_eV": 0.61}, "ground_state": {"method": "r²SCAN+rVV10", "program": "dft", "energy_above_hull_meV_per_atom": 0, "band_gap_eV": 0.0, "band_gap_with_spin_orbit_eV": 0.0, "magnetic_order": "ferromagnetic", "kind_of_order_is_decided_in_this_method": false}, "notes_on_the_results": {"notes": ["The bands touch, cross or nearly do, so any gap is under 0.05 eV.", "The band edges aren't followed once the gap has closed, so how far the bands overlap or have crossed is unknown.", "It is a half-metal in HSE06: the minority spin has a gap of 0.61 eV, with the Fermi level about 0.3 eV above the gap's lower edge.", "In r²SCAN+rVV10 it isn't a half-metal.", "The remaining notes are on the crystal's structure and ground state.", "The magnetic order is undecided, since the lowest states are too close to rank with confidence.", "r²SCAN puts europium's filled 4f states too high, which often closes a gap, and then makes its magnetic order unreliable. In that functional the crystal's electrons nearly fill whole bands, so the real one may well be a semiconductor.", "Spin–orbit coupling takes the ground state's density of states at the Fermi level from 0.11 to 0.38 per eV per atom.", "r²SCAN+rVV10 can choose the wrong magnetic order in a metal."]}, "run_times": {"this_property": ["HSE06 single point with band energies, 2 runs (32 atoms, 6 k-points, bands at 8 k-points, spin-polarised): 85 s to 2.0 min each on 32 vCPUs (AMD EPYC).", "PBEsol+U single point, 2 runs (32 atoms, 4 k-points, spin-polarised): 33 to 34 s each on 4 vCPUs.", "PBEsol+U search for the lowest filling of the orbitals (32 atoms, 4 k-points, spin-polarised, light settings): 6.6 min on 4 vCPUs (Intel Xeon).", "Together these used 2.3 vCPU-hours."]}}